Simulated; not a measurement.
{"formula": "HgCdO2", "space_group": "C2/m", "property": "point defect", "of": {"defect": "N on O's site"}, "method": {"name": "HSE06 supercell at one k-point, with the atoms relaxed from where r²SCAN left them after a search in PBEsol, and corrected for its size, with r²SCAN's changes of energy in a larger supercell of 128 atoms", "program": "VASP 6.6.1, with our DFT code for the band gap and the permittivities, and pydefect 0.10.1 for the correction", "known_error": "Only two deep acceptors' levels were checked, which were 0.06 and 0.13 eV deeper than measured; those tests had no larger supercell and no relaxation in the hybrid."}, "notes": ["Charges from +1 to −1 were calculated, in a supercell of 64 atoms whose images lie 10.5 Å apart. There, at one mean-value k-point, away from Γ, VASP relaxed 17 defect structures with PBEsol, and then, with r²SCAN, the best at each charge that the defect held. A relaxation stops, often at its first step in the second functional, once it is predicted to gain under 4 meV more in the first or 8 meV in the second, and that gain is counted. One that runs out of steps may have up to 50 meV left. The size correction (after Kumagai and Oba) uses a static permittivity of 7.7 to 10.9 by axis.", "Each charge's spin was chosen at a k-point that splits degenerate levels, and in PBEsol unless another came close there, so a higher one may be the true one. Only the nearest neighbours are listed, so longer bonds may be left out.", "The remaining notes are on the crystal's structure and ground state.", "The gap of an oxide of Zn, Cd, In or tetravalent Sn in r²SCAN is often half the real one."], "caution": "Some of these results are doubtful; see the notes after them.", "structure": {"cell": {"a": 6.036, "b": 3.473, "c": 6.241, "beta": 99.71}, "sites": [["Hg", "2a", 0, 0, 0], ["Cd", "2d", 0, 0.5, 0.5], ["O", "4i", 0.1336, 0, 0.3123]], "relaxed_in": "r²SCAN", "starting_structure": "a calculated one from the Materials Project"}, "values": {"host_band_gap_eV": 1.98, "stable_charges": [1, 0, -1], "transition_levels": [{"charges": "+1/0", "above_valence_band_eV": 0.63, "below_conduction_band_eV": 1.35}, {"charges": "0/-1", "above_valence_band_eV": 1.58, "below_conduction_band_eV": 0.4}], "capture_of_a_carrier": {"charge_before": -1, "captures": "hole", "zero_phonon_line_eV": 1.58, "relaxation_energy_eV": 0.49, "mean_phonon_energy_meV": 40, "huang_rhys_factor": 12.3, "classical_barrier_to_nonradiative_capture_eV": 0.61, "emission_peak_if_radiative_eV": 1.09, "emission_width_at_300_K_eV": 0.41}}, "ground_state": {"method": "r²SCAN", "program": "our DFT code", "energy_above_hull_meV_per_atom": 0, "magnetic_order": "none"}, "notes_on_the_results": {"notes": ["The perfect crystal gains by a distortion that a defect or a carrier set off in another calculation, so it is probably unstable at 0 K, and these numbers are for the undistorted form.", "VASP then relaxed the perfect cell and four of the defect's structures in HSE06, on the same lattice. The perfect cell's atoms moved by up to 0.01 Å, which gained 0.06 eV, and the defect's structures were given the same moves beforehand. The valence-band top is the perfect cell's highest level, moved by r²SCAN's step from its k-point to the true top. The gap of 1.98 eV is HSE06's by our DFT code on r²SCAN's structure, plus the 0.05 eV by which relaxing widened it at the cell's k-point. These values leave out spin–orbit coupling, which widens the ground state's gap by 0.04 eV.", "With r²SCAN, VASP also relaxed the states that are stable or nearly so in a larger supercell, of 128 atoms whose images lie 13.9 Å apart, and corrected them likewise. That changed their energies by +0.04 eV at +1, +0.01 eV at 0 and +0.01 eV at −1. HSE06 wasn't run in that cell, and its energies at those charges are given the same changes.", "As the Fermi level rises through the gap, the defect's charge goes from +1 to 0, then −1. (+1/0) lies 0.63 eV above the valence-band top and 1.35 eV below the conduction-band bottom. (0/−1) lies 1.58 eV above the valence-band top and 0.40 eV below the conduction-band bottom.", "Counting from the valence-band top, the study from r²SCAN's energies, in HSE06's gap of 1.93 eV on r²SCAN's structure, has (+1/0) at 0.84 eV; (0/−1) at 1.62 eV.", "At a charge of −1, it has 1 Hg at 1.98 Å and 3 Cd at 2.24 Å, where O had 1 Hg at 1.97 Å and 3 Cd at 2.32 Å. At a charge of 0, with one unpaired electron and 73% of the atoms' spin on one N, it has 1 Hg at 1.99 Å and 3 Cd at 2.30 to 2.41 Å, where O had 1 Hg at 1.97 Å and 3 Cd at 2.32 Å. At a charge of +1, with two unpaired electrons and 70% of the atoms' spin on one N, it has 1 Hg at 2.00 Å and 3 Cd at 2.45 to 2.48 Å, where O had 1 Hg at 1.97 Å and 3 Cd at 2.32 Å.", "The defect's own relaxation in HSE06 gained 0.13 eV at +1, 0.06 eV at 0 and 0.01 eV at −1.", "At a charge of −1 the defect can capture a hole from the valence-band top, which frees 1.58 eV. The atoms then move, by 2.9 amu^½ Å in mass-weighted distance, and give 0.49 eV to phonons, so the emission peaks at 1.09 eV. Of that relaxation, 0.15 eV is the correction for the cell's size, mostly for the ions' polarisation beyond it. The motion and its forces are only those within the cell. By the forces that set off that motion, the phonons' mean energy is 40 meV, and so the Huang–Rhys factor is 12. That makes the band 0.33 eV wide at half its height in the cold, and 0.41 eV at 300 K. The two states' parabolas cross 0.61 eV up, which is the classical barrier to capture without light. Any error in HSE06's gap passes into these energies. Stiff modes rule the phonons' mean energy, so the Huang–Rhys factor is a lower bound. In our one test, HSE06 put the emission of C in GaN 0.6 eV too low."]}, "run_times": {"this_property": ["Our DFT code, r²SCAN single point (4 atoms, 147 k-points): 7 s on 4 vCPUs (AMD EPYC).", "Our DFT code, HSE06 single point (4 atoms, 256 k-points): 23 s on 16 vCPUs (AMD EPYC).", "Our DFT code, r²SCAN single point with band energies (4 atoms, 288 k-points, bands at 4 k-points): 6 s on 4 vCPUs (AMD EPYC).", "Our DFT code, r²SCAN DFPT Γ-point phonons, permittivity and Born charges with their ground state (4 atoms, 324 k-points, further k-points of its own for the field's response): 33 s on 16 vCPUs (Intel Xeon).", "pydefect, finite-size charge corrections, 29 runs: 2 to 4 s each on 4 vCPUs, summing to 77 s.", "Its runs, timed or not, include those on the perfect crystal, and the semilocal search for the defect's structures."]}}